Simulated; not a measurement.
{"formula": "Y2ZnGa8", "space_group": "P4/mmm", "property": "orbital make-up of the electronic states", "method": {"name": "r²SCAN, with Löwdin's projections of the states", "program": "our DFT code", "known_error": "In our tests on 61 crystals, our DFT code and VASP agreed within 0.05 eV on a centre and 1 point on a share nine times in ten, but another choice of orbitals often changes a share by 10 to 60% of itself, and typically moves a centre by 0.1 eV, or by 0.3 for an early metal's d and 0.7 for a metal's p."}, "notes": ["Our DFT code projects the states on free atoms' orbitals, made orthogonal by Löwdin's method, and our own script averages over energy, so counts and shares are approximate.", "A shell's centre is the mean energy of the middle 80% of its filled states, over all its element's atoms, and its marks are the means around their 10% and 90% points. Its count includes its share of the bonds, so a formally empty shell has one too.", "In our tests against measurement (in arXiv:1505.05245 and arXiv:2007.11150), r²SCAN put the d states of Zn and Cd 1.6 to 3.2 eV too high.", "Energies are from the Fermi level, and states are counted down to −17 eV. A shell may have gaps between its marks, so its centre is a mean and needn't be a level. Weight in a distant band can pull a mark far out, and the centre too.", "Densities of states are of both spins, and are converged to about 5%, except beside narrow peaks and in dips. Those at the Fermi level are averaged over about 0.1 eV, so beside a steep edge they take in its tail.", "The rest of the states lies in shells that aren't named, such as most elements' outer s, or in no orbital, as between the atoms. Most metals' empty p shells aren't projected on, so their neighbours' counts and shares take in part of that weight.", "The d shell of Y is wide enough to take in part of the neighbours' states, so its weight in the filled states and at the Fermi level can be too high."], "values": {"filled_shells": {"Y 4d": {"electrons_per_atom": 2.4, "centre_eV": -2.89, "lower_mark_eV": -6.9, "upper_mark_eV": -0.6}, "Zn 3d": {"electrons_per_atom": 9.9, "centre_eV": -8.29, "lower_mark_eV": -8.6, "upper_mark_eV": -7.9}, "Ga 4s": {"electrons_per_atom": 1.2, "centre_eV": -6.16, "lower_mark_eV": -9.5, "upper_mark_eV": -1.9}, "Ga 4p": {"electrons_per_atom": 2.0, "centre_eV": -3.52, "lower_mark_eV": -8.3, "upper_mark_eV": -0.8}}, "states_at_the_fermi_level_per_eV_per_atom": 0.33, "mean_states_per_eV_per_atom_in_ranges_from_the_fermi_level": {"−1.5 to 0 eV": 0.35, "−0.3 to 0 eV": 0.34, "0 to 0.3 eV": 0.29, "0 to 1.5 eV": 0.37}, "shares_at_the_fermi_level_percent": {"Ga 4p": 55, "Y 4d": 22, "Ga 4s": 18, "Zn 3d": 1, "the rest": 5}, "states_at_the_fermi_level_per_eV_per_atom_of_its_element": {"Y 4d": 0.4, "Zn 3d": 0.022, "Ga 4s": 0.081, "Ga 4p": 0.25}}, "structure": {"cell": {"a": 4.373, "c": 10.918}, "sites": [["Y", "2g", 0, 0, 0.311], ["Zn", "1a", 0, 0, 0], ["Ga", "2e", 0, 0.5, 0.5], ["Ga", "2h", 0.5, 0.5, 0.3026], ["Ga", "4i", 0, 0.5, 0.125]], "relaxed_in": "r²SCAN", "starting_structure": "a calculated one from the Alexandria database"}, "ground_state": {"method": "r²SCAN", "program": "our DFT code", "energy_above_hull_meV_per_atom": 88, "magnetic_order": "none"}, "notes_on_the_results": {"notes": ["Within 1.5 eV of the Fermi level the density of states, per eV and atom and averaged over about 0.1 eV, is highest (0.44) at +1.05 eV. Within 1.5 eV of the Fermi level it is lowest (0.26) at +0.20 eV."]}, "run_times": {"this_property": ["Our DFT code, r²SCAN single point with density of states (11 atoms, 256 k-points, 1,350-point k-mesh for the density of states): 20 s on 16 vCPUs (AMD EPYC)."]}}